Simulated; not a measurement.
{"series": "Core levels of the products of the adsorption of F2 on monoclinic HfO₂(001)", "what_changes": "how the surface is ended", "about": "These values are gathered from the members' own records, and the series may have further members that aren't given here. A pair of members is compared in the methods that have both. The methods disagree on it if two put it in opposite orders, each by more than any stated margin, and it's otherwise too close to tell if one is within that margin. Signs are counted likewise. A percentage is null where the mean size is within the margin. Agreement between methods doesn't show that they're right.", "quantities": [{"quantity": "F 1s binding energy from the clean face's vacuum level, in eV", "methods_and_checks": ["Plane-wave PAW DFT in VASP 6.6.1, as the difference of total energies with and without a core hole, corrected on a surface for the hole's periodic images. Each functional takes the same structure, which r²SCAN+rVV10 in our DFT code relaxed, mostly from a learned potential's proposal. Each element's binding energies are tied to one measured line, so the functionals' agreement on their size shows little, and it's their changes between members that test them. The runs have a frozen core, and on our test molecules r²SCAN's 2p shifts of Al, Si, P and S were on average 6 to 7% larger than all-electron PySCF's, by up to 0.6 eV, and some metals' were off by as large a share or more. A small shift whose initial- and final-state parts nearly cancel can be off by a larger one. A member with unlike atoms of an element gives the sort that its note names. Unless the quantity names an element, that atom can be of another element from one member to the next, as the one that binds comes first. Outside metals each face has its own zero, its vacuum level, so a change of binding energy between faces includes that of their potentials, and spectra wouldn't show it as it stands. Members can differ in their site and coverage, and their own records have the known errors."], "members": [{"member": "bare monoclinic HfO₂(001)", "note": "1s of F, bonded to 2 Hf of the surface; its sort is unchecked against measurements", "r²SCAN": 691.08, "HSE06": 691.02, "PBEsol": 691.05}, {"member": "fluorinated monoclinic HfO₂(001), with 7.6 bridging F per nm²", "note": "1s of F, bonded to 3 Hf of the surface; its sort is unchecked against measurements", "r²SCAN": 691.54, "HSE06": 691.49, "PBEsol": 691.42}, {"member": "aminated monoclinic HfO₂(001), with 3.8 bridging NH₂ and 3.8 bridging OH per nm²", "note": "1s of F, bonded to 2 Hf of the surface; its sort is unchecked against measurements", "r²SCAN": 689.36, "HSE06": 689.28, "PBEsol": 689.33}, {"member": "hydroxylated monoclinic HfO₂(001), with 7.6 bridging OH per nm²", "note": "1s of F, bonded to Hf of the surface; the mean of 1 at 688.57 and 1 at 689.31 in r²SCAN; its sort is unchecked against measurements", "r²SCAN": 688.94, "HSE06": 688.87, "PBEsol": 688.99}], "agreement": {"margin": 0.1, "all methods": {"on_each_member's_sign": {"agree": 4, "disagree": 0}, "on_each_pair's_order": {"agree": 6, "disagree": 0}}, "HSE06 against r²SCAN": {"on_each_member's_sign": {"agree": 4, "disagree": 0}, "on_each_pair's_order": {"agree": 6, "disagree": 0}, "mean_difference": -0.065, "mean_absolute_difference_as_percent_of_the_mean_size": 0.0, "mean_absolute_difference_in_changes_between_members_as_percent_of_their_mean_size": 1.1}, "PBEsol against r²SCAN": {"on_each_member's_sign": {"agree": 4, "disagree": 0}, "on_each_pair's_order": {"agree": 6, "disagree": 0}, "mean_difference": -0.0325, "mean_absolute_difference_as_percent_of_the_mean_size": 0.0, "mean_absolute_difference_in_changes_between_members_as_percent_of_their_mean_size": 5.4}}}, {"quantity": "shift from free F2's F bonded to F, in eV", "methods_and_checks": ["Plane-wave PAW DFT in VASP 6.6.1, as the difference of total energies with and without a core hole, corrected on a surface for the hole's periodic images. Each functional takes the same structure, which r²SCAN+rVV10 in our DFT code relaxed, mostly from a learned potential's proposal. Each element's binding energies are tied to one measured line, so the functionals' agreement on their size shows little, and it's their changes between members that test them. The runs have a frozen core, and on our test molecules r²SCAN's 2p shifts of Al, Si, P and S were on average 6 to 7% larger than all-electron PySCF's, by up to 0.6 eV, and some metals' were off by as large a share or more. A small shift whose initial- and final-state parts nearly cancel can be off by a larger one. A member with unlike atoms of an element gives the sort that its note names. Unless the quantity names an element, that atom can be of another element from one member to the next, as the one that binds comes first. Outside metals each face has its own zero, its vacuum level, so a change of binding energy between faces includes that of their potentials, and spectra wouldn't show it as it stands. Members can differ in their site and coverage, and their own records have the known errors."], "members": [{"member": "bare monoclinic HfO₂(001)", "note": "1s of F, bonded to 2 Hf of the surface; counted from free F2's F bonded to F; its sort is unchecked against measurements", "r²SCAN": -5.67, "HSE06": -5.71, "PBEsol": -5.79}, {"member": "fluorinated monoclinic HfO₂(001), with 7.6 bridging F per nm²", "note": "1s of F, bonded to 3 Hf of the surface; counted from free F2's F bonded to F; its sort is unchecked against measurements", "r²SCAN": -5.21, "HSE06": -5.25, "PBEsol": -5.42}, {"member": "aminated monoclinic HfO₂(001), with 3.8 bridging NH₂ and 3.8 bridging OH per nm²", "note": "1s of F, bonded to 2 Hf of the surface; counted from free F2's F bonded to F; its sort is unchecked against measurements", "r²SCAN": -7.39, "HSE06": -7.45, "PBEsol": -7.51}, {"member": "hydroxylated monoclinic HfO₂(001), with 7.6 bridging OH per nm²", "note": "1s of F, bonded to Hf of the surface; the mean of 1 at -8.18 and 1 at -7.43 in r²SCAN; counted from free F2's F bonded to F; its sort is unchecked against measurements", "r²SCAN": -7.8, "HSE06": -7.86, "PBEsol": -7.86}], "agreement": {"margin": 0.1, "all methods": {"on_each_member's_sign": {"agree": 4, "disagree": 0}, "on_each_pair's_order": {"agree": 6, "disagree": 0}}, "HSE06 against r²SCAN": {"on_each_member's_sign": {"agree": 4, "disagree": 0}, "on_each_pair's_order": {"agree": 6, "disagree": 0}, "mean_difference": -0.05, "mean_absolute_difference_as_percent_of_the_mean_size": 0.8, "mean_absolute_difference_in_changes_between_members_as_percent_of_their_mean_size": 0.8}, "PBEsol against r²SCAN": {"on_each_member's_sign": {"agree": 4, "disagree": 0}, "on_each_pair's_order": {"agree": 6, "disagree": 0}, "mean_difference": -0.128, "mean_absolute_difference_as_percent_of_the_mean_size": 2.0, "mean_absolute_difference_in_changes_between_members_as_percent_of_their_mean_size": 4.7}}}, {"quantity": "shift from the substrate's own line, of a surface atom that the species has changed, in eV", "methods_and_checks": ["Plane-wave PAW DFT in VASP 6.6.1, as the difference of total energies with and without a core hole, corrected on a surface for the hole's periodic images. Each functional takes the same structure, which r²SCAN+rVV10 in our DFT code relaxed, mostly from a learned potential's proposal. Each element's binding energies are tied to one measured line, so the functionals' agreement on their size shows little, and it's their changes between members that test them. The runs have a frozen core, and on our test molecules r²SCAN's 2p shifts of Al, Si, P and S were on average 6 to 7% larger than all-electron PySCF's, by up to 0.6 eV, and some metals' were off by as large a share or more. A small shift whose initial- and final-state parts nearly cancel can be off by a larger one. A member with unlike atoms of an element gives the sort that its note names. Unless the quantity names an element, that atom can be of another element from one member to the next, as the one that binds comes first. Outside metals each face has its own zero, its vacuum level, so a change of binding energy between faces includes that of their potentials, and spectra wouldn't show it as it stands. Members can differ in their site and coverage, and their own records have the known errors."], "members": [{"member": "bare monoclinic HfO₂(001)", "note": "4f7/2 of surface Hf bonded to 5 O, and to F of the species; the mean of 1 at -0.03 and 2 at 0.36 in r²SCAN; its sort is unchecked against measurements", "r²SCAN": 0.23, "HSE06": 0.26, "PBEsol": 0.24}, {"member": "fluorinated monoclinic HfO₂(001), with 7.6 bridging F per nm²", "note": "4f7/2 of surface Hf bonded to 2 F and 3 O, and to 2 F of the species; its sort is unchecked against measurements", "r²SCAN": 0.78, "HSE06": 0.82, "PBEsol": 0.73}, {"member": "aminated monoclinic HfO₂(001), with 3.8 bridging NH₂ and 3.8 bridging OH per nm²", "note": "4f7/2 of surface Hf bonded to 5 O and N, and to F of the species; its sort is unchecked against measurements", "r²SCAN": 0.09, "HSE06": 0.1, "PBEsol": 0.08}, {"member": "hydroxylated monoclinic HfO₂(001), with 7.6 bridging OH per nm²", "note": "4f7/2 of surface Hf bonded to 6 O, and to F of the species; its sort is unchecked against measurements", "r²SCAN": -0.13, "HSE06": -0.13, "PBEsol": -0.11}], "agreement": {"margin": 0.1, "all methods": {"on_each_member's_sign": {"agree": 3, "disagree": 0, "too_close_to_tell": 1}, "on_each_pair's_order": {"agree": 6, "disagree": 0}}, "HSE06 against r²SCAN": {"on_each_member's_sign": {"agree": 3, "disagree": 0, "too_close_to_tell": 1}, "on_each_pair's_order": {"agree": 6, "disagree": 0}, "mean_difference": 0.02, "mean_absolute_difference_as_percent_of_the_mean_size": 6.5, "mean_absolute_difference_in_changes_between_members_as_percent_of_their_mean_size": 4.9}, "PBEsol against r²SCAN": {"on_each_member's_sign": {"agree": 3, "disagree": 0, "too_close_to_tell": 1}, "on_each_pair's_order": {"agree": 6, "disagree": 0}, "mean_difference": -0.0075, "mean_absolute_difference_as_percent_of_the_mean_size": 7.3, "mean_absolute_difference_in_changes_between_members_as_percent_of_their_mean_size": 8.0}}}]}